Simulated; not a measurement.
{"formula": "LaIrIn5", "space_group": "P4/mmm", "property": "vacancy", "of": {"defect": "Ir vacancy", "charge": 0}, "method": {"name": "r²SCAN supercell, relaxed in a fixed cell", "program": "dft", "known_error": "In 25 pure metals the vacancy's energy was 0.3 eV from the measured one on average and up to 1.1 eV off; no alloy or metallic compound was checked, and of magnetic compounds only two oxides, whose O vacancies were 0.3 and 0.9 eV too high."}, "notes": ["It is in a supercell of 56 atoms that repeats every 12.1 Å.", "In the compound the chemical potential of Ir is at most its element's, and wherever it is lower, the vacancy costs less by as much.", "The values leave out spin–orbit coupling."], "caution": "Some of these results are doubtful; see the notes after them.", "values": {"formation_energy_with_its_atom_put_in_its_element_eV": 1.83, "the_same_with_no_atom_moved_eV": 1.91, "element_as": "fcc Ir (space group Fm-3m)", "change_of_net_moment_muB": 0.0}, "structure": {"cell": {"a": 4.718, "c": 7.62}, "sites": [["La", "1a", 0, 0, 0], ["Ir", "1b", 0, 0, 0.5], ["In", "1c", 0.5, 0.5, 0], ["In", "4i", 0, 0.5, 0.3075]], "relaxed_in": "r²SCAN", "starting_structure": "a calculated one from the Materials Project"}, "ground_state": {"method": "r²SCAN", "program": "dft", "energy_above_hull_meV_per_atom": 0, "magnetic_order": "none"}, "notes_on_the_results": {"notes": ["The energy with no atom moved is rough, since it adds the gain by relaxing as found on the relaxation's coarser k-points.", "Relaxing moves the nearest atoms: 8 In by 0.06 Å inwards.", "The final run's finer k-points lowered the vacancy's energy by 0.09 eV, which is included. A learned potential (PET-OMat) gave DFT its first guess, and found no other low minimum by pushing the atoms around this vacancy."]}, "run_times": {"this_property": ["The learned potential PET-OMat, relaxations of a supercell with a vacancy (55 atoms, 1 defect position): 27 s on 16 vCPUs (AMD EPYC).", "r²SCAN relaxation in a fixed cell, 2 runs (16 k-points, 4 steps): 29 s (56 atoms) and 46 s (55 atoms) on 16 vCPUs.", "r²SCAN single point, 4 runs (55 atoms): from 21 s (16 k-points, spin-polarised) to 96 s (5×5×5 k-mesh) on 16 vCPUs, summing to 3.2 min.", "r²SCAN single point, 2 runs (7 atoms): 4 s (128 k-points) and 10 s (1,000 k-points) on 4 vCPUs (AMD EPYC).", "Together these used 80 vCPU-minutes.", "Its runs, timed or not, include those on the perfect crystal, but not any shared ones behind its element's energy."]}}